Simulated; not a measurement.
{"formula": "Y5Ni2Bi", "space_group": "I4/mcm", "property": "shifts of the vibrations at Γ with pressure", "method": {"name": "harmonic modes at Γ, from force constants by perturbation theory in r²SCAN, in cells with 2% less and more volume, with the shape and atoms relaxed", "program": "The DFT code, with our own scripts for the modes and their slopes", "known_error": "In our only test on a metal, Sb, the slope was nearly twice the measured one, while in 14 insulators without moments, half of 62 measured slopes, all under 10 cm⁻¹ per GPa, were met within 0.4."}, "notes": ["A Grüneisen parameter is −d ln ν/d ln V, and a slope is that times the frequency over the bulk modulus, both at zero pressure and 0 K.", "Under 50 cm⁻¹ neither a Grüneisen parameter nor a slope counts as a value, since a small error in the forces can change them much.", "In our tests, two codes' Grüneisen parameters differed by up to 0.15 for lines above 170 cm⁻¹, and mostly by up to 0.4 for those from 90 to 150, and none under 90 was compared. For a line near 90 cm⁻¹ that pressure softens fast, they were −5.9 and −4.4.", "In our tests on 20 non-magnetic metals in r²SCAN, 1.5 times the k-points along each axis changed the highest line's Grüneisen parameter by 3% or less in 18, and by 10 and 14% in the other two.", "The k-points can move a metal's low modes far: in our tests a denser mesh raised one by half in one metal, and made a large imaginary one real in another.", "The vibrations are calculated without spin–orbit coupling, which can shift them with such heavy atoms."], "caution": "Some of these results are doubtful; see the notes after them.", "values": {"highest_mode_slope_cm-1_per_GPa": 3.7, "highest_mode_gruneisen_parameter": 1.4, "least_gruneisen_parameter_of_modes_from_50_cm-1": 0.6, "modes": [{"frequency_cm-1": 28, "symmetry": "Eu", "allowed_in": "infrared", "gruneisen_parameter": null, "slope_cm-1_per_GPa": null, "kinetic_energy_and_motion": "Y 92%"}, {"frequency_cm-1": 61, "symmetry": "Eg", "allowed_in": "Raman", "gruneisen_parameter": 1.8, "slope_cm-1_per_GPa": 1.8, "kinetic_energy_and_motion": "Bi 79%, Y 19%"}, {"frequency_cm-1": 69, "symmetry": "A1u", "allowed_in": "neither Raman nor infrared", "gruneisen_parameter": 3.9, "slope_cm-1_per_GPa": 4.3, "kinetic_energy_and_motion": "Y 100%; stretches Y–Bi"}, {"frequency_cm-1": 74, "symmetry": "A2g", "allowed_in": "neither Raman nor infrared", "gruneisen_parameter": 1.6, "slope_cm-1_per_GPa": 1.9, "kinetic_energy_and_motion": "Bi 83%, Y 16%; stretches Y–Bi"}, {"frequency_cm-1": 76, "symmetry": "Eu", "allowed_in": "infrared", "gruneisen_parameter": 1.4, "slope_cm-1_per_GPa": 1.7, "kinetic_energy_and_motion": "Y 71%, Bi 15%"}, {"frequency_cm-1": 79, "symmetry": "Eg", "allowed_in": "Raman", "gruneisen_parameter": 1.4, "slope_cm-1_per_GPa": 1.8, "kinetic_energy_and_motion": "Y 95%"}, {"frequency_cm-1": 86, "symmetry": "B1u", "allowed_in": "neither Raman nor infrared", "gruneisen_parameter": 1.0, "slope_cm-1_per_GPa": 1.4, "kinetic_energy_and_motion": "Y 71%, Ni 29%"}, {"frequency_cm-1": 94, "symmetry": "Eu", "allowed_in": "infrared", "gruneisen_parameter": 1.8, "slope_cm-1_per_GPa": 2.8, "kinetic_energy_and_motion": "Bi 50%, Y 42%; stretches Y–Bi"}, {"frequency_cm-1": 95, "symmetry": "A2u", "allowed_in": "infrared", "gruneisen_parameter": 1.1, "slope_cm-1_per_GPa": 1.7, "kinetic_energy_and_motion": "Bi 59%, Y 36%; stretches Y–Bi"}, {"frequency_cm-1": 103, "symmetry": "A1g", "allowed_in": "Raman", "gruneisen_parameter": 1.5, "slope_cm-1_per_GPa": 2.5, "kinetic_energy_and_motion": "Ni 62%, Y 38%"}, {"frequency_cm-1": 104, "symmetry": "B2g", "allowed_in": "Raman", "gruneisen_parameter": 0.9, "slope_cm-1_per_GPa": 1.5, "kinetic_energy_and_motion": "Ni 60%, Y 40%"}, {"frequency_cm-1": 105, "symmetry": "B1g", "allowed_in": "Raman", "gruneisen_parameter": 1.4, "slope_cm-1_per_GPa": 2.4, "kinetic_energy_and_motion": "Ni 55%, Y 45%"}, {"frequency_cm-1": 109, "symmetry": "Eu", "allowed_in": "infrared", "gruneisen_parameter": 2.4, "slope_cm-1_per_GPa": 4.1, "kinetic_energy_and_motion": "Ni 80%, Y 19%"}, {"frequency_cm-1": 111, "symmetry": "Eg", "allowed_in": "Raman", "gruneisen_parameter": 1.5, "slope_cm-1_per_GPa": 2.7, "kinetic_energy_and_motion": "Y 82%; stretches Y–Bi"}, {"frequency_cm-1": 115, "symmetry": "A2u", "allowed_in": "infrared", "gruneisen_parameter": 2.0, "slope_cm-1_per_GPa": 3.7, "kinetic_energy_and_motion": "Y 89%; stretches Y–Bi"}, {"frequency_cm-1": 119, "symmetry": "B1u", "allowed_in": "neither Raman nor infrared", "gruneisen_parameter": 1.4, "slope_cm-1_per_GPa": 2.7, "kinetic_energy_and_motion": "Y 63%, Ni 37%"}, {"frequency_cm-1": 121, "symmetry": "B2u", "allowed_in": "neither Raman nor infrared", "gruneisen_parameter": 1.4, "slope_cm-1_per_GPa": 2.8, "kinetic_energy_and_motion": "Y 100%; stretches Y–Bi"}, {"frequency_cm-1": 124, "symmetry": "A1g", "allowed_in": "Raman", "gruneisen_parameter": 2.4, "slope_cm-1_per_GPa": 4.7, "kinetic_energy_and_motion": "Y 72%, Ni 28%"}, {"frequency_cm-1": 126, "symmetry": "B1g", "allowed_in": "Raman", "gruneisen_parameter": 2.0, "slope_cm-1_per_GPa": 4.0, "kinetic_energy_and_motion": "Y 55%, Ni 45%"}, {"frequency_cm-1": 131, "symmetry": "A2g", "allowed_in": "neither Raman nor infrared", "gruneisen_parameter": 1.6, "slope_cm-1_per_GPa": 3.5, "kinetic_energy_and_motion": "Y 83%; stretches Y–Bi"}, {"frequency_cm-1": 133, "symmetry": "Eg", "allowed_in": "Raman", "gruneisen_parameter": 2.0, "slope_cm-1_per_GPa": 4.3, "kinetic_energy_and_motion": "Y 88%; stretches Y–Bi"}, {"frequency_cm-1": 136, "symmetry": "Eu", "allowed_in": "infrared", "gruneisen_parameter": 0.6, "slope_cm-1_per_GPa": 1.2, "kinetic_energy_and_motion": "Ni 70%, Y 30%"}, {"frequency_cm-1": 139, "symmetry": "B1u", "allowed_in": "neither Raman nor infrared", "gruneisen_parameter": 2.1, "slope_cm-1_per_GPa": 4.7, "kinetic_energy_and_motion": "Y 66%, Ni 34%"}, {"frequency_cm-1": 139, "symmetry": "B2g", "allowed_in": "Raman", "gruneisen_parameter": 1.5, "slope_cm-1_per_GPa": 3.4, "kinetic_energy_and_motion": "Y 89%"}, {"frequency_cm-1": 140, "symmetry": "Eg", "allowed_in": "Raman", "gruneisen_parameter": 1.3, "slope_cm-1_per_GPa": 2.9, "kinetic_energy_and_motion": "Ni 83%, Y 17%"}, {"frequency_cm-1": 144, "symmetry": "A2u", "allowed_in": "infrared", "gruneisen_parameter": 1.1, "slope_cm-1_per_GPa": 2.5, "kinetic_energy_and_motion": "Y 92%; stretches Y–Bi"}, {"frequency_cm-1": 146, "symmetry": "A2g", "allowed_in": "neither Raman nor infrared", "gruneisen_parameter": 1.3, "slope_cm-1_per_GPa": 3.0, "kinetic_energy_and_motion": "Ni 96%"}, {"frequency_cm-1": 148, "symmetry": "Eu", "allowed_in": "infrared", "gruneisen_parameter": 1.2, "slope_cm-1_per_GPa": 2.8, "kinetic_energy_and_motion": "Y 92%"}, {"frequency_cm-1": 155, "symmetry": "A2u", "allowed_in": "infrared", "gruneisen_parameter": 0.9, "slope_cm-1_per_GPa": 2.3, "kinetic_energy_and_motion": "Ni 75%, Y 25%"}, {"frequency_cm-1": 157, "symmetry": "A1g", "allowed_in": "Raman", "gruneisen_parameter": 1.7, "slope_cm-1_per_GPa": 4.3, "kinetic_energy_and_motion": "Y 90%"}, {"frequency_cm-1": 163, "symmetry": "B2g", "allowed_in": "Raman", "gruneisen_parameter": 1.6, "slope_cm-1_per_GPa": 4.2, "kinetic_energy_and_motion": "Y 70%, Ni 30%"}, {"frequency_cm-1": 165, "symmetry": "A1u", "allowed_in": "neither Raman nor infrared", "gruneisen_parameter": 1.4, "slope_cm-1_per_GPa": 3.6, "kinetic_energy_and_motion": "Y 100%; stretches Y–Bi"}, {"frequency_cm-1": 165, "symmetry": "Eu", "allowed_in": "infrared", "gruneisen_parameter": 1.4, "slope_cm-1_per_GPa": 3.7, "kinetic_energy_and_motion": "Y 96%; stretches Y–Bi"}], "bulk_modulus_GPa": 62, "percent_change_of_axes_for_1_percent_of_volume": {"a": 0.28, "c": 0.43}}, "structure": {"cell": {"a": 7.719, "c": 13.444}, "sites": [["Y", "4c", 0, 0, 0], ["Y", "16l", 0.1554, 0.6554, 0.1343], ["Ni", "8h", 0.3681, 0.8681, 0], ["Bi", "4a", 0, 0, 0.25]], "relaxed_in": "r²SCAN", "starting_structure": "a calculated one from the Materials Project"}, "ground_state": {"method": "r²SCAN", "program": "dft", "energy_above_hull_meV_per_atom": 24, "magnetic_order": "none"}, "notes_on_the_results": {"notes": ["If it's really a metal, free electrons largely hide the infrared lines.", "A separate calculation of its harmonic spectrum, by frozen waves, found no imaginary mode at its own wavevectors."]}, "run_times": {"this_property": ["r²SCAN relaxation in a fixed cell, 7 runs (16 atoms, 245 k-points): from 12 s (1 step) to 27 s (4 steps) on 16 vCPUs (AMD EPYC), summing to 2.0 min.", "r²SCAN DFPT Γ-point phonons with their ground state, 3 runs (16 atoms, 245 k-points): 43 to 52 min each on 16 vCPUs (AMD EPYC), summing to 2.4 h.", "Together these used 38 vCPU-hours."]}}